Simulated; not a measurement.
{"property": "formation energy and charge levels of a defect in a 2D semiconductor or insulator", "host": "monolayer ZrS₂ (1T)", "formula": "ZrS2", "defect": "an adatom of K", "symbol": "K_ad", "series": ["Adatoms on monolayer ZrS₂, with what is put in changing", "Monolayers with K as an adatom, with the host changing"], "method": "Plane-wave PAW DFT in our DFT code, on a free-standing monolayer that repeats only in its plane, with no symmetry and no vibrations. r²SCAN+rVV10 made 72 rough relaxations in a cell of 36 sites at one k-point, from different sites, remade bonds, random moves and net spins, and from the lowest neutral shapes among 120 relaxations in the learned potential PET-MAD and in another. r²SCAN+rVV10 relaxed the lowest few at each charge in the main cell of 108 sites at Γ, and HSE06, which has no dispersion here, relaxed the lowest few of those, and each charge's shape at the next. r²SCAN+rVV10 also tried HSE06's lowest. rev-vdW-DF2 relaxed only r²SCAN+rVV10's lowest, or failing that HSE06's. Each of these three functionals has its own lattice, which is held. Forces were brought under 0.025 eV/Å. The charges from −2 to +2 were tried. The screened hybrid is a single point on HSE06's structure. It is r²SCAN with a share of exact exchange that follows the sheet's calculated screening, from 9% at short range to 100% at long range. Spin–orbit coupling is only in the values that name it, which are single points with any moment along the normal. Each listed charge's lowest state in the main cell was tested by our DFT code's search for lower electronic states. A charged cell is corrected to a lone defect by our own form of the dielectric-slab correction (after Komsa and others, Phys. Rev. X 4, 031044), with r²SCAN+rVV10's static polarisabilities and the far atoms' potentials.", "lab_check_and_known_error": "This kind missed its lab check for levels, sites and ionisation energies, and passed it for the type of doping. The levels were measured by tunnelling in Mo and W dichalcogenides on substrates, while these sheets are free, and are themselves uncertain by 0.1 to 0.35 eV. With spin–orbit shifts added, HSE06's one-electron levels missed 21 measured depths by 0.30 eV on average (14% of the gap, against a mark of 10%), mostly by being shallower, and ordered 87% of clearly different pairs rightly. Its charge transition levels missed 12 by 0.29 eV (15%), the screened hybrid's by 0.27 (14%), and both ordered only 55% rightly. HSE06 had the measured type of doping in 24 of 26 cases, and the site, shape or spin in 10 of 14, some of them measured on thicker crystals, and two hosts' ionisation energies missed by 3% on average. Before doubtful measurements were set aside those were 25 of 29, 10 of 15 and, for three hosts, 6%. No formation energy was checked against a measurement. In r²SCAN+rVV10, and mostly in Mo and W dichalcogenides, a cell about twice as large moved formation energies and levels by 0.02 eV on average (under 1% of the mean energy or gap), though a shallow carrier's can move by 0.2. In that functional VASP repeated 49 formation energies to 0.02 eV on average (0.7% of their mean size), and 99 levels to under 0.01 eV (0.3% of the gap). In 59 cases from across this kind, a search with three times the starts found an HSE06 state that was over 0.1 eV lower (4% of a typical gap) at 10 of 195 charges, by up to 0.85 eV, though at none in a Mo or W dichalcogenide.", "definitions": "A defect counts as named while its guests stay near their sites and no other atom leaves its own by most of a bond. Other defects of the same atoms, such as swaps, weren't searched in full. Charge transition levels are thermodynamic, between the lowest shapes and spins found at each charge, and include the weakly screened energy of charging a sheet in vacuum. Of the band gaps, only the screened hybrid's and G₀W₀'s have that energy too, so a level just beyond another method's edge (a negative depth) can be inside a free sheet's gap. The screened hybrid's depths can be a few tenths of an eV too large, as its gap is mostly wider than G₀W₀'s and lacks spin–orbit coupling. A substrate or a dielectric would narrow the gap, and make donors and acceptors shallower. A carrier spreads over the cell if its mean weight on the outer half of the atoms is over 60% of that on all. A charge that is only such a carrier isn't counted, and a method that doesn't hold a charge has no value for its levels. A defect that is positive at mid-gap acts as a donor, and one that is negative as an acceptor, while a neutral one may still be a deep trap. There two charges are given where a level lies within 0.1 eV, and a neutral defect's spread carrier counts as given up. The screening length is 2π times the in-plane polarisability. One-electron levels are Kohn–Sham eigenvalues above that method's valence band, aligned by the far atoms with no charge correction. They're among the ten bands on either side of the last filled one, less those that spread over the cell. Without spin or spin–orbit coupling each holds two electrons. HSE06's solid reservoirs have r²SCAN+rVV10's cells, which are scaled to its own minimum unless they hold layers, chains or molecules. In a limit that is rich in one of the host's elements, the monolayer sets the other's, and no further compound is considered. A method in which the monolayer is unstable against its elements has no such limits. Heights count from the bent sheet, and nearest atoms are in Å from the defect's middle, with z along the normal. Moments are Hirshfeld's. A small v is a vacancy.", "notes": ["At the charge +2, r²SCAN+rVV10 didn't hold a further hole at the defect.", "At the charge -1, r²SCAN+rVV10 didn't hold a further electron at the defect.", "At the charge -2, r²SCAN+rVV10 didn't hold a further electron at the defect."], "host_values": {"lattice_constants_Å": {"HSE06": [3.678], "r²SCAN+rVV10": [3.678], "rev-vdW-DF2": [3.664]}, "bonds_in_HSE06_Å": {"Zr–S": [2.56]}, "band_gap_eV": {"HSE06": 2.05, "screened hybrid": 2.86, "r²SCAN+rVV10": 1.54, "rev-vdW-DF2": 1.14, "r²SCAN+rVV10 with spin–orbit coupling": 1.49, "G₀W₀ from r²SCAN, on HSE06's structure": 2.77}, "valence_band_from_the_vacuum_eV": {"HSE06": -7.11, "screened hybrid": -7.51, "r²SCAN+rVV10": -6.8, "rev-vdW-DF2": -6.59, "r²SCAN+rVV10 with spin–orbit coupling": -6.76}, "static_screening_length_in_r²SCAN+rVV10_Å": 122.3, "carriers_trapped_by_the_perfect_sheet": {"about": "In the same cells and methods, the sheet with no defect was searched for a pair of holes or of electrons that traps itself, from joined atoms and broken bonds, and in HSE06 for a single carrier, from a few distortions. A positive depth means that they are lower trapped than in the band, and a negative one that the state is metastable. No barrier to trapping was calculated, and none of this was checked against a measurement.", "states": [{"carriers": "two holes", "structure_in_HSE06": "Of the host's atoms, these have drawn together: S–S from 3.68 to 2.08 Å. Of the host's atoms, these have drawn apart: S–Zr from 2.56 to 3.67 Å (×2). The sheet bends by 0.3 Å across the cell.", "transition": "(+2/0)", "above_the_valence_band_eV": {"HSE06": -0.04, "screened hybrid": 0.24, "r²SCAN+rVV10": -0.44}}]}, "formation_energy_eV_per_formula_unit": {"HSE06": -5.29, "r²SCAN+rVV10": -5.19, "rev-vdW-DF2": -4.7}}, "formation_energy_when_neutral_eV": {"caution": "Some of these results are doubtful; see the notes after them.", "from bcc K": {"HSE06": -1.82, "r²SCAN+rVV10": -2.17, "rev-vdW-DF2": -2.1}, "notes_on_the_results": {"caution": ["A carrier spreads over the cell, so this value depends on the cell's size. In r²SCAN+rVV10 it moves by +0.06 eV from Γ to the zone's boundary."]}}, "energy_released_as_the_free_neutral_atom_joins_the_sheet_eV": {"HSE06": 2.66, "r²SCAN+rVV10": 3.09, "rev-vdW-DF2": 2.93}, "charge_with_the_Fermi_level_at_mid_gap": {"HSE06": "+1", "screened hybrid": "+1", "r²SCAN+rVV10": "+1", "rev-vdW-DF2": "+1"}, "charges_stable_within_the_gap": {"HSE06": [1, 0], "screened hybrid": [1, 0]}, "charge_transition_levels": [{"transition": "(+1/0)", "caution": "Some of these results are doubtful; see the notes after them.", "from_the_vacuum_eV": {"HSE06": -5.29, "screened hybrid": -5.29, "r²SCAN+rVV10": -5.46, "rev-vdW-DF2": -5.65, "r²SCAN+rVV10 with spin–orbit coupling": -5.46}, "above_the_valence_band_eV": {"HSE06": 1.82, "screened hybrid": 2.21, "r²SCAN+rVV10": 1.34, "rev-vdW-DF2": 0.95, "r²SCAN+rVV10 with spin–orbit coupling": 1.3}, "below_the_conduction_band_eV": {"HSE06": 0.24, "screened hybrid": 0.65, "r²SCAN+rVV10": 0.2, "rev-vdW-DF2": 0.19, "r²SCAN+rVV10 with spin–orbit coupling": 0.2}, "notes_on_the_results": {"caution": ["A carrier spreads over the cell, so this is a shallow, band-like level whose depth is mostly set by the cell's size, above all in the screened hybrid. In r²SCAN+rVV10 it moves by +0.06 eV from Γ to the zone's boundary."]}}], "agreement_of_the_methods": "HSE06, r²SCAN+rVV10 and rev-vdW-DF2 agree on the sign of the formation energy from the elements, and span 0.35 eV, or 16% of the largest. HSE06, screened hybrid, r²SCAN+rVV10 and rev-vdW-DF2 agree on its charge at mid-gap. From the vacuum, the 4 functionals' (+1/0) levels span 0.36 eV, or 18% of HSE06's gap.", "states": [{"charge": 1, "method": "HSE06", "net_spin_μB": 0, "structure": "One K lies 2.41 Å beyond the sheet's outer plane of atoms, in line with a site of S on the sheet's far side along the normal, with 3 S at 3.19 Å and 3 Zr at 4.46 Å.", "Bader_charges_e": ["K +0.92"], "one_electron_levels_in_the_gap_eV": {"HSE06": [], "r²SCAN+rVV10 with spin–orbit coupling": []}, "charge_correction_eV": 0.72, "nearest_atoms": ["K 0.00 0.00 3.77", "S 1.81 1.05 1.36", "S 0.00 -2.10 1.36", "S -1.82 1.05 1.36", "Zr 1.86 -1.07 -0.14", "Zr 0.00 2.15 -0.14", "Zr -1.86 -1.07 -0.14"], "next_states_found": [{"higher_by_eV": {"HSE06": 0.02}, "net_spin_μB": 0, "structure": "One K lies 2.45 Å beyond the sheet's outer plane of atoms, in line with a site of Zr along the normal, with 3 S at 3.22 Å and 1 Zr at 4.03 Å."}]}, {"charge": 0, "method": "HSE06", "net_spin_μB": 1, "structure": "One K lies 2.31 Å beyond the sheet's outer plane of atoms, in line with a site of S on the sheet's far side along the normal, with 3 S at 3.12 (×2) and 3.13 Å and 3 Zr at 4.37 Å.", "Bader_charges_e": ["K +0.90"], "electrons_spread_over_the_cell": 1, "one_electron_levels_in_the_gap_eV": {"HSE06": [], "r²SCAN+rVV10 with spin–orbit coupling": []}, "nearest_atoms": ["K 0.00 0.00 3.65", "S 1.81 1.05 1.35", "S 0.00 -2.10 1.34", "S -1.82 1.06 1.34", "Zr -1.86 -1.07 -0.15", "Zr 1.85 -1.07 -0.16", "Zr 0.00 2.15 -0.16"], "next_states_found": [{"higher_by_eV": {"HSE06": 0.03}, "net_spin_μB": 1, "structure": "One K lies 2.35 Å beyond the sheet's outer plane of atoms, in line with a site of Zr along the normal, with 3 S at 3.14 Å and 1 Zr at 3.95 Å."}]}], "lowest_neutral_shapes_of_the_search": [{"method": "r²SCAN+rVV10, roughly, in the small cell", "above_the_lowest_eV": 0.0, "net_spin_μB": 1, "structure": "One K lies 2.23 Å beyond the sheet's outer plane of atoms, in line with a site of S on the sheet's far side along the normal, with 3 S at 3.07 Å and 3 Zr at 4.29 and 4.31 (×2) Å."}, {"method": "r²SCAN+rVV10, roughly, in the small cell", "above_the_lowest_eV": 0.04, "net_spin_μB": 1, "structure": "One K lies 2.30 Å beyond the sheet's outer plane of atoms, in line with a site of Zr along the normal, with 3 S at 3.10 Å and 1 Zr at 3.89 Å."}], "run_times": ["r²SCAN+rVV10 single point in our DFT code (36 atoms): 11 s on 4 vCPUs (AMD EPYC).", "r²SCAN+rVV10 rough relaxations of the search, up to eight in turn, in our DFT code, 16 runs (37 atoms): 18 to 6,679 s each on 4 vCPUs (AMD EPYC, Intel Xeon).", "relaxations with a learned potential, and not DFT (37 atoms): 6 s on one shared H100.", "relaxations with the learned potential PET-MAD, and not DFT (37 atoms): 86 s on 16 vCPUs (AMD EPYC).", "r²SCAN+rVV10 single point in our DFT code, 4 runs (108 to 109 atoms): 29 to 187 s each on 16 vCPUs (AMD EPYC, Intel Xeon).", "r²SCAN+rVV10 relaxation in our DFT code, 9 runs (109 atoms): 65 to 1,491 s each on 16 vCPUs (AMD EPYC, Intel Xeon).", "HSE06 single point in our DFT code (108 atoms): 15 s on one H200.", "HSE06 relaxation in our DFT code, 4 runs (109 atoms): 11 to 21 s each on one H100.", "HSE06 search for a lower electronic state in our DFT code, 4 runs (109 atoms): 36 to 43 s each on one H100.", "r²SCAN+rVV10 search for a lower electronic state in our DFT code, 4 runs (109 atoms): 184 to 536 s each on 16 vCPUs (AMD EPYC, Intel Xeon).", "screened hybrid single point in our DFT code (108 atoms): 24 s on one H100.", "screened hybrid single point with a search for a lower electronic state in our DFT code, 2 runs (109 atoms): 41 to 142 s each on one H100.", "rev-vdW-DF2 single point in our DFT code (108 atoms): 21 s on 16 vCPUs (AMD EPYC).", "rev-vdW-DF2 relaxation with a search for a lower electronic state in our DFT code, 2 runs (109 atoms): 108 to 158 s each on 16 vCPUs (AMD EPYC, Intel Xeon).", "r²SCAN+rVV10 spin–orbit single point in our DFT code (108 atoms): 16 s on one H200.", "r²SCAN+rVV10 spin–orbit single point with a search for a lower electronic state in our DFT code, 2 runs (109 atoms): 29 to 31 s each on one H100."]}